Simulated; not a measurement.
{"material": "amorphous Ge₄₆Sb₂₂Se₁₇Te₁₅", "family": "selector and phase-change alloys", "design": {"base": "Ge", "second": "Sb", "second_percent": 22, "third": "Te", "third_percent": 15, "fourth": "Se", "fourth_percent": 17}, "nominal_atomic_percent": {"Ge": 46.0, "Sb": 22.0, "Se": 17.0, "Te": 15.0}, "method": "A learned potential (a NEP) cooled 6 melts of about 100 atoms (starting temperature 1200 K) at 0.7 K/ps, under 0.3 GPa, and another, PET-MAD, annealed them. r²SCAN+rVV10 then relaxed each glass's atoms and volume at 0 K. The melts were cooled under a load, which was chosen to bring six trial glasses near their measured densities. So fast a quench leaves more disorder than a real glass has, and the composition may really crystallise or unmix. The cells were relaxed in r²SCAN+rVV10 at one k-point, without spin, first by VASP and then more tightly by our DFT code, which moved a cell's atoms by up to 1.09 Å. The density, the neighbours, the spectrum and HSE06's levels are our DFT code's, of the cells as it left them. The moduli, the formation energy and any dielectric constant are VASP's, of the cells as VASP had left them. A cell counts as relaxed if no force is over 0.15 eV/Å. A learned potential proposes how the ions follow a strain or a field, and directions in which it slides are pinned. That can leave one cell's modulus a fifth too high. The moduli are Voigt's averages, an upper bound. Neighbours are counted within 0.4 Å of the sum of their covalent radii but not across four-membered rings, and their means are over the atoms. The mean bond length averages each kind of bond's median. The formation energy is from the elements' crystals and molecules, whose runs had their own cutoff and k-meshes, with no correction. The electrons' responses are plain r²SCAN's. The spectrum is our DFT code's, of independent electrons on a 2×2×2 mesh, with the empty bands raised by HSE06's shift. Tauc's line is fitted where α is 100,000 to 400,000 per cm. The index is at 1550 nm, from that spectrum alone. The index leaves out the defects' absorption, below the Tauc gap or under 0.25 eV in r²SCAN. A nearly gapless cell's index can be a fifth from the others'. In plain r²SCAN the mean gap of the cells is 0.48 eV at Γ, but 0.15 eV on the spectrum's mesh, so a gap at Γ can overstate a cell's band gap.", "check_against_measurements": {"summary": "Against measurements on chalcogenide films and glasses, this method's mean error, and its root-mean-square error in a change, were: density 3% low and 4% (32 cases, and 1 with no value); Young's modulus 14% low and 20% (32 cases); index 7% high and 11% (18 cases); dielectric constant κ 4% high and 24% (8 cases, and 2 with no value); Tauc gap 22% low and 29% (27 cases). Over amorphous materials of all sorts, they were 1% high and 2% for 50 bond lengths, and 1% high and 13% for 53 coordination numbers. Between like materials the Tauc gap did no better than predicting no change. There were too few cases to judge dielectric constant κ. No formation energy or thermal conductivity was compared. The check didn't have our DFT code's relaxation, spectra and levels, so the errors with those are untested.", "properties": {"density": {"bar": "met", "least_change_taken_as_resolved": "10%"}, "Young's modulus": {"bar": "missed, with an error in a change of 20%, against a bar of 13% and 44% for predicting no change", "least_change_taken_as_resolved": "22%"}, "refractive index": {"bar": "missed, with an error in a change of 11%, against a bar of 3.5% and 22% for predicting no change", "least_change_taken_as_resolved": "13%"}, "mean bond length": {"bar": "missed, with an error in a change of 2.7% among films, against a bar of 2% and 22% for predicting no change", "least_change_taken_as_resolved": "4%"}, "mean coordination number": {"bar": "missed, with an error in a change of 13% (15% among films), against a bar of 10% and 69% for predicting no change", "least_change_taken_as_resolved": "17%"}}, "failed": {"Tauc gap, between like materials": "an error in a change of 29%, against a bar of 9% and 24% for predicting no change"}}, "density_g_per_cm3": {"mean": 5.408, "standard_error": 0.026, "cells": 6}, "youngs_modulus_gpa": null, "refractive_index": null, "tauc_gap_ev": {"mean": 0.361, "standard_error": 0.056, "cells": 6}, "mean_coordination": {"mean": 3.237, "standard_error": 0.015, "cells": 6}, "mean_bond_length_angstrom": {"mean": 2.618, "standard_error": 0.005, "cells": 6}, "formation_energy_ev_per_atom": {"mean": 0.043, "standard_error": 0.002, "cells": 6}, "reuss_lower_bound_on_youngs_modulus_gpa": null, "neighbours": {"Ge": {"Ge": {"number": 1.797, "median_distance_angstrom": 2.499}, "Sb": {"number": 0.746, "median_distance_angstrom": 2.703}, "Se": {"number": 0.732, "median_distance_angstrom": 2.446}, "Te": {"number": 0.576, "median_distance_angstrom": 2.667}}, "Sb": {"Ge": {"number": 1.561, "median_distance_angstrom": 2.703}, "Sb": {"number": 1.152, "median_distance_angstrom": 2.921}, "Se": {"number": 0.182, "median_distance_angstrom": 2.667}, "Te": {"number": 0.424, "median_distance_angstrom": 2.891}}, "Se": {"Ge": {"number": 1.98, "median_distance_angstrom": 2.446}, "Sb": {"number": 0.235, "median_distance_angstrom": 2.667}}, "Te": {"Ge": {"number": 1.767, "median_distance_angstrom": 2.667}, "Sb": {"number": 0.622, "median_distance_angstrom": 2.891}}}, "spectrum": {"note": "Near and below the gap it includes the defect states that so fast a quench leaves. There one cell's transition can dominate, and so coarse a mesh can exaggerate it. Points that those lowest transitions dominate are left out.", "photon_energy_ev": [0.9, 1.4, 1.9, 2.4, 2.9, 3.4], "epsilon_2": [10.058, 13.541, 15.413, 16.34, 16.726, 16.501]}, "each_cells_hse06_gap_between_levels_at_gamma_ev": [0.772, 0.65, 0.69, 0.621, 0.621, 0.689], "hse06_shift_of_the_spectrum_ev": 0.244, "each_cells_refractive_index": [4.854, null, 5.17, null, 4.474, 4.787], "notes_on_the_results": {"why_null": "Values of refractive_index and each_cells_refractive_index that aren't known to be sound are left out. Values of youngs_modulus_gpa and reuss_lower_bound_on_youngs_modulus_gpa that aren't known to be sound are left out.", "remarks": ["Cell 1 gave no response to a field. As VASP had left it, its gap in r²SCAN is under 0.25 eV, which is too narrow for a finite field.", "Cell 2 gave no response to a field. As VASP had left it, its gap in r²SCAN is under 0.25 eV on the spectrum's finer mesh, which is too narrow for a finite field, and its response is left out.", "Cell 3 gave no response to a field. As VASP had left it, its ε∞ was very uneven or far too large, as a level in the gap can make it, and is left out.", "Cell 4 gave no response to a field. As VASP had left it, its gap in r²SCAN is under 0.25 eV on the spectrum's finer mesh, which is too narrow for a finite field, and its response is left out.", "HSE06's highest filled and lowest empty levels at Γ may be a defect's.", "HSE06's shift is how much further apart it puts the six levels on each side of the gap, on average, than r²SCAN does.", "Tauc's line is fitted to the cells' mean r²SCAN spectrum of independent electrons, raised by HSE06's shift, where α is 100,000 to 400,000 cm⁻¹.", "The cells that have a spectrum have a mean density of 5.408 g/cm³."]}, "run_times": ["melt and quench on a learned NEP in LAMMPS, and an anneal on PET-MAD-S 1.6, 6 runs (100 atoms): 1,025 to 1,166 s each on 4 vCPUs (AMD EPYC).", "r²SCAN+rVV10 relaxation in our DFT code, 6 runs (100 atoms): 91 to 775 s each on 8 vCPUs (AMD EPYC, Intel Xeon).", "r²SCAN optical spectrum and HSE06 levels in our DFT code, 6 runs (100 atoms): 106 to 274 s each on 16 vCPUs (AMD EPYC, Intel Xeon)."]}